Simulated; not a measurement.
{"step": "Si3H8* → SiH3SiH2SiH2* + H*", "covered_by": "I*, 8 in the cell, or 5.9 a nm²", "face": "C54-TiSi₂(111)", "about": "Part of a network of reactions for the thermal atomic layer deposition of TiSi2 on itself. The slab was cut from the crystal at rev-vdW-DF2's lattice (a = 4.805, b = 8.267, c = 8.541 Å), and is 6.9 Å thick, with its lowest 42% of atoms held and Si outermost. In rev-vdW-DF2 it had the lowest surface energy of 26 endings of 9 low-index faces that aren't polar, each in its smallest cell, at chemical potentials midway between those of the film's equilibria with its two neighbouring solids. In rev-vdW-DF2's tests of this slab with Cl, CO and an adatom, a finer k-mesh than the energies' moved an energy of adsorption by up to 0.01 eV (1.1%), a wider cell (where the site was the same) by 0.006 eV (0.5%), and more held layers by 0.04 eV (3.5%), where the percentages are of those energies' mean size. The film is taken to be this form of the crystal, though it may grow in another, or be amorphous.", "method": "Plane-wave PAW DFT in our DFT code. rev-vdW-DF2 made the structures and vibrations, from starts that learned potentials proposed, and r²SCAN+rVV10, optB88-vdW and RPBE are single points on those structures. optB88-vdW is close kin to rev-vdW-DF2, so their agreement shows little. RPBE has no dispersion, so it binds large fragments too weakly, to the slab and to each other. A star marks what is adsorbed. Energies are electronic, with no zero-point energy unless they say so. PET-MAD ran with D3 dispersion. The slab is Ti24Si48, with its lowest 30 atoms held, in a cell of 1.36 nm² by 27.5 Å, with a dipole correction. Its k-mesh is 2×2 shifted for structures and 3×3 for energies, which are extrapolated from a Gaussian smearing of 0.2 eV. Each energy had a search for lower electronic states. rev-vdW-DF2's also tested for a magnet, and the other methods have spin only where it found one. In a bond or a structure the slab's atoms are marked (s) and the layer's (l), and z is from the slab's highest atom under the layer alone. Atoms count as bonded within 1.22 times the sum of their covalent radii plus 0.1 Å, and hollows of different stacking aren't told apart. Wavenumbers are with the slab held still, so by the reduced mass the stretch of a bond to one of its atoms is too low, by up to about half where that atom is much the lighter. The layer is held still too, so the stretch of a heavy atom's bond to one of its light atoms can be several times too low. The layer's copies are spectators, and whatever the equation names is added to them. Every structure has that same count, which stay whole on the slab but are arranged anew, and its energy is taken against the layer alone, as its own search arranged it, which needn't be the lowest way. What is added can squeeze the spectators into the rest of a small cell, which can cost more than on a wide face at this coverage. Only a metal atom that is added, bare or in a complex, may bond to spectators, and not if one of its ligands is their like. Any other bond to one counts as another species, and so as another step. Whether such a layer would form, or last at a process's temperature, isn't tested here. Each reactant and product is at its lowest found, in a cell of its own with the whole layer. But Si3H8* was sought by landing the free molecule, so a lower form may lie behind a barrier. A path may pass through such a form, and the values still count from the given one.", "the_layer_alone_in_rev-vdW-DF2": {"copies_by_their_bonds": {"I to 1 Si and 1 Ti": 6, "I to 1 Si": 2}}, "search": "The learned potential PET-MAD began 18 scans and 40 guesses with the bonds half made, tried tops in 64 further arrangements of the spectators, and refined the lowest. DFT tried 4 of its lowest paths, and a lower one may exist. Moves between sites, of the spectators too, are taken to be faster than the step.", "known_errors": ["Against 15 barriers of small molecules on Ru, Rh, Ir and NiAl, derived from measurements (three are those of functionals that match molecular beams, one of them RPBE), the mean absolute error was 0.41 eV (46% of the mean size) in rev-vdW-DF2, 0.50 (55%) in r²SCAN+rVV10, 0.35 (39%) in optB88-vdW and 0.16 (18%) in RPBE. On average rev-vdW-DF2 put the 7 from the gas 0.56 eV (77%) too low, the 5 splittings on the surface 0.29 eV (31%) too low and the 3 recombinations 0.28 eV (22%) too high. In rev-vdW-DF2, 29 differences between them of over 0.2 eV (0.87 on average) were 58% off, and 86% had the right sign. So rev-vdW-DF2 missed our pass mark (0.2 eV and 25%, with differences under 50% off and 85% right in sign). RPBE met it. Trends between faces are barely tested. No measured case had a halogen, a precursor or a large ligand, or was on Mo or a silicide.", "That check is of clean faces. Among spectators only two values were checked, water's binding among O on Ru and CO's barrier to burning among O on Rh (with 0.44 of a layer, against the measured 0.5), and the mean absolute error was 0.18 eV (20% of the mean size) in rev-vdW-DF2, 0.33 (37%) in r²SCAN+rVV10, 0.18 (21%) in optB88-vdW and 0.27 (30%) in RPBE. These are too few for a pass.", "A lower arrangement may exist. A fragment that is no step's reactant has seldom had such a start.", "Of 161 random states and tops on covered faces, a search twice as long from another seed found one lower by over 0.1 eV for 29 (18%), by 1.12 eV at most, and only a higher one for 25. It found one for 1 of the 2 that had none.", "In 14 random cases with no spin in the narrower cells, VASP's r²SCAN+rVV10 gave the saddles' heights over their two ends within 0.008 eV of this program's on average (1.0% of their mean size), and 0.04 eV at worst."], "outcome": "The top is a saddle that was converged on DFT's forces, with a negative curvature along its mode. DFT relaxations from its two sides gave the structures before and after it. Those could stop at 0.05 eV/Å, so either may be a shelf and no true minimum.", "top_above_the_reactants_eV": {"covered": {"rev-vdW-DF2": 0.64, "r²SCAN+rVV10": 0.65, "optB88-vdW": 0.76, "RPBE": 1.1, "range": "0.46 eV, 58% of their mean size (0.12 eV without RPBE)"}, "clean": {"rev-vdW-DF2": 0.17, "r²SCAN+rVV10": 0.17, "optB88-vdW": 0.28, "RPBE": 0.12}}, "top_above_the_free_molecule_eV": {"covered": {"rev-vdW-DF2": 0.14, "r²SCAN+rVV10": 0.2, "optB88-vdW": 0.1, "RPBE": 1.56, "range": "1.46 eV, 292% of their mean size (0.10 eV without RPBE)", "signs": "agree"}, "clean": {"rev-vdW-DF2": -0.63, "r²SCAN+rVV10": -0.65, "optB88-vdW": -0.43, "RPBE": 0.55}}, "top_above_the_products_eV": {"covered": {"rev-vdW-DF2": 1.11, "r²SCAN+rVV10": 1.01, "optB88-vdW": 0.9, "RPBE": 0.55, "range": "0.56 eV, 63% of their mean size (0.21 eV without RPBE)"}, "clean": {"rev-vdW-DF2": 0.59, "r²SCAN+rVV10": 0.64, "optB88-vdW": 0.62, "RPBE": 0.45}}, "reaction_energy_eV": {"covered": {"rev-vdW-DF2": -0.47, "r²SCAN+rVV10": -0.36, "optB88-vdW": -0.15, "RPBE": 0.55, "range": "1.02 eV, 267% of their mean size (0.32 eV without RPBE)", "signs": "differ, but only by RPBE's"}, "clean": {"rev-vdW-DF2": -0.41, "r²SCAN+rVV10": -0.47, "optB88-vdW": -0.34, "RPBE": -0.32}}, "rise_of_the_top_from_the_clean_face_eV": {"rev-vdW-DF2": 0.77, "r²SCAN+rVV10": 0.86, "optB88-vdW": 0.53, "RPBE": 1.01, "range": "0.48 eV, 61% of their mean size (0.33 eV without RPBE)", "signs": "agree"}, "rates": {"about": "By transition-state theory, at kT/h over the highest in free energy of the top and the two sides, with no tunnelling, diffusion or count of equivalent paths. Where two fragments meet, a constant is per site, and is to be multiplied by both coverages. The adsorbate's atoms vibrate harmonically on a rigid slab, with imaginary modes and those under 50 cm⁻¹ raised to that, which understates the entropy of what is loosely bound. They leave out the layer's own vibrations and the entropy of its arrangements.", "°C": [200, 300, 400], "forward": {"rev-vdW-DF2_zero_point_change_to_the_top_eV": -0.05, "rev-vdW-DF2_prefactor_over_the_top_at_300_°C_per_s": "1.5e+11", "log10_rate_constant_per_s": {"rev-vdW-DF2": [4.9, 6.0, 6.7], "r²SCAN+rVV10": [4.8, 5.9, 6.6], "optB88-vdW": [3.7, 5.0, 5.9], "RPBE": [0.0, 2.0, 3.3], "range": [4.9, 4.0, 3.4], "range_without_RPBE": [1.2, 1.0, 0.8]}}, "backward": {"rev-vdW-DF2_zero_point_change_to_the_top_eV": -0.02, "rev-vdW-DF2_prefactor_over_the_top_at_300_°C_per_s": "2.3e+13", "log10_rate_constant_per_s": {"rev-vdW-DF2": [1.7, 3.8, 5.3], "r²SCAN+rVV10": [2.8, 4.7, 6.0], "optB88-vdW": [3.9, 5.6, 6.8], "RPBE": [7.7, 8.7, 9.5], "range": [6.0, 4.9, 4.2], "range_without_RPBE": [2.2, 1.8, 1.5]}}, "from_the_gas": {"about": "Of an ideal gas that is trapped at every collision, and then either leaves or takes this step, on 15 sites a nm². It assumes a free way to where the path begins, which may be a ready hole in the layer, so the real chance may be orders of magnitude lower.", "collisions_per_site_and_s_at_10_Pa": [8400.0, 7600.0, 7000.0], "log10_chance_per_collision_if_the_way_in_is_free": {"rev-vdW-DF2": [-6.9, -6.6, -6.3], "r²SCAN+rVV10": [-7.6, -7.1, -6.7], "optB88-vdW": [-6.5, -6.2, -6.0], "RPBE": [-22.0, -19.0, -16.9], "range": [15.5, 12.8, 10.9], "range_without_RPBE": [1.1, 0.9, 0.7]}}}, "in_rev-vdW-DF2": {"apart": {"Si3H8*": "it lies clear of the slab", "H*": "H to 1 Si", "SiH3SiH2SiH2*": "Si to 1 Si and 2 Ti; H to 1 Ti (×2)"}, "along_the_path": {"before": {"eV_against_the_top_on_the_structures_mesh": -0.2, "parting_Si8–H11_Å": 1.55, "bonded": "no bond to the slab"}, "top": {"eV_against_the_top_on_the_structures_mesh": 0.0, "parting_Si8–H11_Å": 2.01, "bonded": "Si to 1 Si and 1 Ti; H to 1 Si and 1 Ti"}, "after": {"eV_against_the_top_on_the_structures_mesh": -0.35, "parting_Si8–H11_Å": 3.08, "bonded": "Si to 1 Si and 2 Ti; H to 1 Ti (×2); H to 1 Si and 1 Ti"}}, "at_the_top": {"bonds_to_the_slab_Å": {"Si8–Si(s)": [2.81], "Si8–Ti(s)": [2.87], "H11–Si(s)": [1.78], "H11–Ti(s)": [1.87]}, "own_bonds_Å": {"Si1–H2": 1.49, "Si1–H3": 1.5, "Si1–H4": 1.5, "Si1–Si5": 2.35, "Si5–H6": 1.5, "Si5–H7": 1.49, "Si5–Si8": 2.37, "Si8–H9": 1.5, "Si8–H10": 1.5}, "bader_charge_e": -0.43, "bader_charges_e": {"Si1": 1.94, "Si5": 1.33, "Si8": 1.25}, "work_function_eV": {"the_layer_alone": 4.99, "with_it": 5.14}, "wavenumbers_cm-1": "6i 44 64 85 99 119 124 190 344 373 388 430 473 486 542 611 627 671 717 724 842 880 893 910 917 1282 2075 2087 2116 2138 2148 2163 2182", "to_the_nearest_spectators_Å": ["H9–I(l) 2.94", "H7–I(l) 2.99", "H10–I(l) 3.09"], "structure_Å": "Si1 0.00 0.00 4.51; H2 -1.11 -0.31 3.56; H3 -0.31 1.29 5.19; H4 0.07 -1.08 5.53; Si5 2.06 0.24 3.40; H6 2.95 1.02 4.32; H7 2.72 -1.07 3.13; Si8 1.68 1.69 1.57; H9 0.26 2.13 1.78; H10 2.50 2.88 1.97; H11 3.04 1.15 0.19; Ti(s) 2.12 1.91 -1.26; Si(s) 0.48 0.15 -0.45; Si(s) 4.04 0.40 -1.08; I(l) -2.57 1.53 1.27; I(l) 4.78 -2.52 1.52; I(l) 4.37 5.29 1.54"}}, "notes": ["Si3H8* is bound differently on the clean face (Si to 1 Si and 1 Ti; H to 1 Si and 1 Ti; H to 1 Ti), so the two faces' values are of unlike states.", "In RPBE the reactant lies above the free molecule at this structure, so barriers and rates from that state mean little there."], "doubts": ["The barrier to getting through the layer from the gas has no estimate here, and may be what limits this step.", "Some of these results are doubtful; see the notes after them."], "notes_on_the_results": {"doubts": ["On PET-MAD 20 of 112 starts of Si3H8* broke up, so it may split where it reaches the slab, as most of those starts put it in a ready hole in the layer. Its state is only the lowest that stayed whole.", "In rev-vdW-DF2 2 of 5 starts of Si3H8* on the clean face didn't stay as they were. The lowest of those became SiH3SiHSiH3* + H*, 0.03 eV above the given state, which may be short-lived.", "On PET-MAD 20 of 112 starts of Si3H8* on the clean face broke up, so it may split as it lands. Its state is only the lowest that stayed whole.", "H*, with the layer, moves an atom of the slab by about 1.15 Å, so it doesn't simply lie on the face as that was cut.", "SiH3SiH2SiH2*, with the layer, moves an atom of the slab by about 1.35 Å, so it doesn't simply lie on the face as that was cut.", "In rev-vdW-DF2 1 of 5 starts of SiH3SiH2SiH2* didn't stay as they were. The lowest of those became SiH3SiH2SiH* + H*, 0.11 eV below the given state, which may be short-lived."]}, "run_times": ["a search for a fragment's layers with the learned potential PET-MAD (90 atoms): 1,979 s on 16 vCPUs (AMD EPYC).", "anneals by molecular dynamics, and relaxations with a learned potential, and not DFT (80 atoms): 102 s on one shared H100.", "relaxations with a learned potential, and not DFT (80 atoms): 1 s on one shared H100.", "rev-vdW-DF2 relaxation of a slab in our DFT code, 5 runs (80 atoms): 59 to 111 s each on 16 vCPUs (AMD EPYC, Intel Xeon).", "rev-vdW-DF2 single point on a slab in our DFT code, with a search for lower electronic states, 4 runs (80 to 91 atoms): 53 to 413 s each on 16 vCPUs (AMD EPYC, Intel Xeon).", "a search for a fragment's poses with the learned potential PET-MAD (83 atoms): 1,193 s on 16 vCPUs (AMD EPYC).", "a search for a step's saddles with the learned potential PET-MAD, 2 runs (83 to 91 atoms): 740 to 2,093 s each on 16 vCPUs (AMD EPYC, Intel Xeon).", "a search for a fragment's poses among spectators with the learned potential PET-MAD (91 atoms): 1,298 s on 16 vCPUs (AMD EPYC).", "rev-vdW-DF2 search for a saddle and its ends in our DFT code, with the learned potential PET-MAD choosing the steps (91 atoms): 1,447 s on 16 vCPUs (AMD EPYC).", "r²SCAN+rVV10 single point on a slab in our DFT code, with a search for lower electronic states, 2 runs (80 to 91 atoms): 117 to 366 s each on 16 vCPUs (AMD EPYC, Intel Xeon).", "optB88-vdW single point on a slab in our DFT code, with a search for lower electronic states, 2 runs (80 to 91 atoms): 97 to 125 s each on 16 vCPUs (Intel Xeon).", "RPBE single point on a slab in our DFT code, with a search for lower electronic states, 2 runs (80 to 91 atoms): 54 to 91 s each on 16 vCPUs (AMD EPYC, Intel Xeon).", "rev-vdW-DF2 force constants of an adsorbate by finite differences in our DFT code, 2 runs (91 atoms): 467 to 581 s each on 16 vCPUs (AMD EPYC, Intel Xeon)."]}